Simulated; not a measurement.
{"subject": "A step of wet etching: the Si–N bond of Si(OH)₃–NH₂, attacked in water by HF₂⁻, with 4 further water molecules", "context": "The cluster is a free molecule that stands for one site of silicon nitride, with no lattice to hold it. The etchant is met in buffered and dilute HF. Clusters and etchants are crossed systematically, so this needn't be a workable etch, and one step's rate isn't a film's etch rate.", "cluster_smiles": "O[Si:1](O)(O)[NH2:2]", "etchant_smiles": "[F-:3].F", "numbered_atoms": "1 is the centre, 2 leaves it, and 3 or an atom like it attacks. Protons on N, O, S and halogens are free to move, so the names are of the starting forms.", "total_charge": -1, "method": {"search": "A learned potential (OrbMol-v2), with a correction for the solvent that we fitted to DFT, searched at random for the complexes, intermediates and saddles, with protons passing directly or by way of the other molecules. It kept only paths on which the named etchant breaks the named bond, though a water may bind the centre too, and which leave the cluster's other bonds whole. So an attack by another of the molecules, on another bond or on a capping group may be faster. Most of that search ran on a quicker network that we taught to copy the potential, which then refined the lowest. All structures are closed shells, so no path by way of radicals, or of the solid's own electrons and holes, was searched.", "structures_and_vibrations": "B3LYP-D4 in PySCF, in a C-PCM continuum of water with SMD's radii (but at least 2 Å for metals), then converged the lowest candidates, followed each saddle downhill to both its ends by relaxations in short steps, and gave the vibrations, by differences of its forces. Its basis is def2-SVP on H to F, and def2-TZVP on heavier atoms without the main groups' f functions, with diffuse functions on N, chalcogens and halogens. Every structure, vibration and energy here is from DFT or beyond. ", "energies": "Final energies are single points by PySCF, in the def2-TZVPD basis with density fitting, in SMD's continuum of water at 25 °C, with SMD18's radii for Br and I and at least 2 Å for each metal. Elements past Kr have def2's scalar-relativistic core potentials, and there is no other relativity, no spin–orbit coupling and no counterpoise correction. The second continuum is C-PCM, with 1.2 times the van der Waals radii (1.32 Å for H, and at least 2.4 Å for metals) and no surface tensions. The values in a vacuum are on the same structures. There most ions with two or more negative charges don't bind their last electrons, which only the basis holds in. CCSD(T) is a composite estimate of its basis limit in a vacuum, with ωB97M-V's solvation energy added: Hartree–Fock in quadruple zeta, MP2's correlation extrapolated from triple and quadruple zeta (both by PySCF), and Psi4's DLPNO-CCSD(T) less its local MP2 in triple zeta, with its normal cut-offs, but for a tight one on pairs and looser ones on triples. The bases are jun-cc-pV(n+d)Z for H, B to F and Al to Cl, cc-pwCVnZ for the d block, and aug-cc-pwCVnZ less its highest diffuse shell for the heavier p block, with core potentials from Cu on. The d block's outer cores and the heavier p block's d shells are correlated, and other cores are frozen. On 14 small reactions of ours, the local approximation was 0.014 eV (0.6% of their mean size) from canonical CCSD(T) on average, and at most 0.04 eV (3%), and bound every complex a little too weakly.", "charges_and_bond_orders": "Charges, Wiberg's bond orders (both in intrinsic atomic orbitals) and frontier levels are ωB97M-V's in SMD. Atoms are numbered by their lines in that point's own structure, and angles are in degrees.", "free_energies": "A free energy adds to each method's energy the zero-point and thermal terms of a rigid rotor and harmonic oscillator, with Grimme's free-rotor entropy for soft modes, at 1 mol/L. Each state is the lowest arrangement that was found for it, with no symmetry number or entropy of conformers, so values are for one bond. Changes of conformer and of hydrogen bonds, the moves of protons away from an intermediate's centre or within the reactants' and products' complexes, and a metal's uptake of water are all taken to be fast.", "barriers_and_rates": "The barrier is the largest rise in free energy along the path, from the separate reactants, their complex, or any intermediate that is reached before that rise's top. B3LYP-D4, with estimated thermal terms, judges which minima off the path are so reached. But where such a minimum seemed deep enough to raise the barrier, and its way in lay within about 30 kJ/mol of that top, ωB97M-V at 25 °C settles it for all methods. Every method's barrier is along the path that is lowest by ωB97M-V, which needn't be its own lowest. Rates are Eyring's, with no tunnelling or recrossing. The continuum is that of pure water at 25 °C at every temperature, which is a rough stand-in for a hot or concentrated bath, and its own entropy is counted in the energy. Bringing molecules together costs a gas's entropy here, so a barrier from the separate reactants probably grows too fast with temperature, by roughly 15 kJ/mol in 100 K, and these rates give no reliable activation energy."}, "known_errors": "These calculations missed their check against measurements, in every method. On 31 measured rates of molecules in water, ωB97M-V's barriers are 13 kJ/mol (17%) off on average, which is over a hundredfold in rate. It orders 49 of 53 clearly different pairs of molecules' rates rightly, but its differences are about as far off as the measured ones are large. Against 19 etch rates of Si, Ge and their compounds, each taken as one site's barrier, it's 27 kJ/mol (30%) off, and orders only 16 of 21 clear pairs rightly, so it doesn't predict selectivities. Its 22 activation energies are 30 kJ/mol (51%) too low on average. No molecule tested an oxidation, fluoride's attack on Si, or any bond of Si or Ge but Si–O, and nothing tested HfO₂, ZrO₂, a low-k film or any III–V compound but AlN. For Si–N bonds, ωB97M-V's barriers are 38 kJ/mol (40%) too low on average against six etch rates of silicon nitride, and they wrongly make it faster than silica in dilute HF. In our own tests, three new searches in place of the one, with an earlier and less thorough way of following them up, moved 102 barriers by 4 kJ/mol (6%) on average, 13 of them by over 10, and by at most 26. Converging and vibrating the structures again in a triple-zeta basis on every atom moved 21 smaller cases' barriers by 1.2 kJ/mol (1.4%) on average, and by at most 4. The forces leave out the grid's response. Adding it, on a finer grid, moved 34 structures' free energies by 0.3 kJ/mol on average (0.4% of a typical barrier), and by at most 3.", "separate_reactants": {"about": "The zero of every level is the cluster alone at 1 mol/L, and the etchant together with its waters at 1 mol/L, each in the continuum. The etchant's waters are arranged as in a further search, for forms with fewer hydrogen bonds, whose softer vibrations lower the free energy. ", "cluster": {"centre": "Si2", "centre's_charge": 1.91, "centre's_neighbours": [{"atoms": "Si2–N1", "group": "NH₂, which leaves", "length_ang": 1.694, "bond_order": 0.83, "charge": -1.07, "hydrogen_bonds_accepted": 0}, {"atoms": "Si2–O3", "group": "OH", "length_ang": 1.649, "bond_order": 0.73, "charge": -0.92, "hydrogen_bonds_accepted": 0, "angle_from_the_leaving_atom": 118}, {"atoms": "Si2–O4", "group": "OH", "length_ang": 1.646, "bond_order": 0.74, "charge": -0.92, "hydrogen_bonds_accepted": 0, "angle_from_the_leaving_atom": 104}, {"atoms": "Si2–O5", "group": "OH", "length_ang": 1.644, "bond_order": 0.73, "charge": -0.92, "hydrogen_bonds_accepted": 0, "angle_from_the_leaving_atom": 111}], "highest_filled_eV": -10.012, "lowest_empty_eV": 0.642}, "etchant_with_its_waters": {"molecules": "HF₂⁻ + 4 H₂O", "highest_filled_eV": -11.241, "imaginary_modes_counted_as_real_per_cm": ["29i", "7i"]}}, "mechanism": "associative: the centre takes a new group, and the bond breaks afterwards", "lowest_path_found": [{"point": "the reactants' complex", "molecules": "SiH₆NO₃⁺ + 2 F⁻ + 4 H₂O", "free_energy_at_25_C_kJ_per_mol": {"ωB97M-V": 12.6, "PBE0-D3(BJ)": -0.2, "r²SCAN-D4": -6.6, "LC-ωPBE-D3(BJ)": 10.0, "CCSD(T)": 19.4, "ωB97M-V in C-PCM": 8.0}, "energy_without_thermal_terms_by_ωB97M-V_kJ_per_mol": -74.0, "centre": "Si2", "centre's_charge": 1.93, "centre's_neighbours": [{"atoms": "Si2–N5", "group": "NH₃, which leaves", "length_ang": 1.829, "bond_order": 0.53, "charge": -0.83, "hydrogen_bonds_accepted": 0}, {"atoms": "Si2–O1", "group": "OH", "length_ang": 1.617, "bond_order": 0.81, "charge": -0.94, "hydrogen_bonds_accepted": 0, "angle_from_the_leaving_atom": 106}, {"atoms": "Si2–O3", "group": "OH", "length_ang": 1.62, "bond_order": 0.79, "charge": -0.93, "hydrogen_bonds_accepted": 1, "angle_from_the_leaving_atom": 105}, {"atoms": "Si2–O4", "group": "OH", "length_ang": 1.605, "bond_order": 0.85, "charge": -0.95, "hydrogen_bonds_accepted": 0, "angle_from_the_leaving_atom": 107}]}, {"point": "saddle 1", "what": "Between the two ends of its descents, Si2–F6 forms.", "unstable_mode_per_cm": "126i", "that_mode_mostly_changes": ["Si2–F6"], "free_energy_at_25_C_kJ_per_mol": {"ωB97M-V": 31.8, "PBE0-D3(BJ)": 29.7, "r²SCAN-D4": 14.6, "LC-ωPBE-D3(BJ)": 35.5, "CCSD(T)": 43.2, "ωB97M-V in C-PCM": 32.4}, "energy_without_thermal_terms_by_ωB97M-V_kJ_per_mol": -59.6, "centre": "Si2", "centre's_charge": 1.9, "centre's_neighbours": [{"atoms": "Si2–N5", "group": "NH₃, which leaves", "length_ang": 1.879, "bond_order": 0.49, "charge": -0.78, "hydrogen_bonds_accepted": 0}, {"atoms": "Si2–O1", "group": "OH", "length_ang": 1.611, "bond_order": 0.81, "charge": -0.96, "hydrogen_bonds_accepted": 0, "angle_from_the_leaving_atom": 99}, {"atoms": "Si2–O3", "group": "OH", "length_ang": 1.624, "bond_order": 0.79, "charge": -0.93, "hydrogen_bonds_accepted": 0, "angle_from_the_leaving_atom": 95}, {"atoms": "Si2–O4", "group": "OH", "length_ang": 1.627, "bond_order": 0.78, "charge": -0.93, "hydrogen_bonds_accepted": 0, "angle_from_the_leaving_atom": 94}, {"atoms": "Si2–F6", "group": "F", "length_ang": 2.413, "bond_order": 0.16, "charge": -0.65, "hydrogen_bonds_accepted": 3, "angle_from_the_leaving_atom": 176}]}, {"point": "intermediate 1", "what": "an adduct", "molecules": "SiH₆NO₃F + F⁻ + 4 H₂O", "free_energy_at_25_C_kJ_per_mol": {"ωB97M-V": -25.1, "PBE0-D3(BJ)": -24.5, "r²SCAN-D4": -36.7, "LC-ωPBE-D3(BJ)": -20.2, "CCSD(T)": -19.8, "ωB97M-V in C-PCM": -26.3}, "energy_without_thermal_terms_by_ωB97M-V_kJ_per_mol": -119.7, "centre": "Si2", "centre's_charge": 1.9, "centre's_neighbours": [{"atoms": "Si2–N5", "group": "NH₃, which leaves", "length_ang": 1.966, "bond_order": 0.41, "charge": -0.77, "hydrogen_bonds_accepted": 0}, {"atoms": "Si2–O1", "group": "OH", "length_ang": 1.656, "bond_order": 0.73, "charge": -0.95, "hydrogen_bonds_accepted": 0, "angle_from_the_leaving_atom": 87}, {"atoms": "Si2–O3", "group": "OH", "length_ang": 1.657, "bond_order": 0.73, "charge": -0.95, "hydrogen_bonds_accepted": 0, "angle_from_the_leaving_atom": 87}, {"atoms": "Si2–O4", "group": "OH", "length_ang": 1.676, "bond_order": 0.69, "charge": -0.93, "hydrogen_bonds_accepted": 0, "angle_from_the_leaving_atom": 86}, {"atoms": "Si2–F6", "group": "F", "length_ang": 1.732, "bond_order": 0.48, "charge": -0.62, "hydrogen_bonds_accepted": 1, "angle_from_the_leaving_atom": 177}]}, {"point": "saddle 2", "what": "Between the two ends of its descents, Si2–N5 breaks.", "unstable_mode_per_cm": "170i", "that_mode_mostly_changes": ["Si2–N5"], "free_energy_at_25_C_kJ_per_mol": {"ωB97M-V": -9.4, "PBE0-D3(BJ)": -6.2, "r²SCAN-D4": -19.6, "LC-ωPBE-D3(BJ)": 0.4, "CCSD(T)": -3.5, "ωB97M-V in C-PCM": -12.3}, "energy_without_thermal_terms_by_ωB97M-V_kJ_per_mol": -99.1, "centre": "Si2", "centre's_charge": 1.93, "centre's_neighbours": [{"atoms": "Si2–N5", "group": "NH₃, which leaves", "length_ang": 2.393, "bond_order": 0.23, "charge": -0.8, "hydrogen_bonds_accepted": 0}, {"atoms": "Si2–O1", "group": "OH", "length_ang": 1.643, "bond_order": 0.76, "charge": -0.93, "hydrogen_bonds_accepted": 0, "angle_from_the_leaving_atom": 83}, {"atoms": "Si2–O3", "group": "OH", "length_ang": 1.645, "bond_order": 0.75, "charge": -0.94, "hydrogen_bonds_accepted": 0, "angle_from_the_leaving_atom": 83}, {"atoms": "Si2–O4", "group": "OH", "length_ang": 1.644, "bond_order": 0.73, "charge": -0.93, "hydrogen_bonds_accepted": 1, "angle_from_the_leaving_atom": 85}, {"atoms": "Si2–F7", "group": "F", "length_ang": 1.664, "bond_order": 0.54, "charge": -0.64, "hydrogen_bonds_accepted": 0, "angle_from_the_leaving_atom": 176}]}, {"point": "the products' complex", "molecules": "SiH₂O₃F⁻ + NH₄⁺ + F⁻ + 4 H₂O", "free_energy_at_25_C_kJ_per_mol": {"ωB97M-V": -25.5, "PBE0-D3(BJ)": -34.6, "r²SCAN-D4": -46.1, "LC-ωPBE-D3(BJ)": -20.1, "CCSD(T)": -20.7, "ωB97M-V in C-PCM": -29.7}, "energy_without_thermal_terms_by_ωB97M-V_kJ_per_mol": -121.5, "centre": "Si2", "centre's_charge": 1.92, "centre's_neighbours": [{"atoms": "Si2–N5", "group": "NH₄, which leaves", "length_ang": 3.624, "bond_order": 0, "charge": -0.63, "hydrogen_bonds_accepted": 0}, {"atoms": "Si2–O1", "group": "OH", "length_ang": 1.65, "bond_order": 0.72, "charge": -0.93, "hydrogen_bonds_accepted": 0}, {"atoms": "Si2–O3", "group": "O", "length_ang": 1.578, "bond_order": 0.99, "charge": -1.1, "hydrogen_bonds_accepted": 2}, {"atoms": "Si2–O4", "group": "OH", "length_ang": 1.641, "bond_order": 0.73, "charge": -0.94, "hydrogen_bonds_accepted": 1}, {"atoms": "Si2–F7", "group": "F", "length_ang": 1.637, "bond_order": 0.58, "charge": -0.61, "hydrogen_bonds_accepted": 0}]}], "barrier": {"at_25_C_kJ_per_mol": {"ωB97M-V": 31.8, "PBE0-D3(BJ)": 30.0, "r²SCAN-D4": 21.2, "LC-ωPBE-D3(BJ)": 35.5, "CCSD(T)": 43.2, "ωB97M-V in C-PCM": 32.4}, "range_over_the_methods_kJ_per_mol": 22.0, "that_range_as_percent_of_ωB97M-V's_barrier": 69, "by_ωB97M-V_it_runs": "from the separate reactants to saddle 1", "its_parts_by_ωB97M-V_kJ_per_mol": {"energy_in_a_vacuum": -9.5, "the_continuum": -50.2, "zero_point_energy": 26.7, "thermal_enthalpy": -9.6, "minus_T_times_entropy": 74.3}, "the_same_rise_by_the_structures'_B3LYP-D4_kJ_per_mol": 25.5}, "rates": [{"celsius": 25, "barrier_by_ωB97M-V_kJ_per_mol": 31.8, "log10_of_the_rate_per_second_with_1_mol_per_L_of_etchant": {"ωB97M-V": 7.2, "PBE0-D3(BJ)": 7.5, "r²SCAN-D4": 9.1, "LC-ωPBE-D3(BJ)": 6.6, "CCSD(T)": 5.2, "ωB97M-V in C-PCM": 7.1}, "log10_of_the_dilute_rate_constant_from_the_separate_reactants_by_ωB97M-V_L_per_mol_s": 7.2}, {"celsius": 80, "barrier_by_ωB97M-V_kJ_per_mol": 45.2, "log10_of_the_rate_per_second_with_1_mol_per_L_of_etchant": {"ωB97M-V": 6.2, "PBE0-D3(BJ)": 6.5, "r²SCAN-D4": 8.7, "LC-ωPBE-D3(BJ)": 5.6, "CCSD(T)": 4.5, "ωB97M-V in C-PCM": 6.1}}], "net_reaction": {"about": "That bond's reaction with the neutral reagent, between separate molecules in the continuum with no explicit water, each at 1 mol/L but for water, which is pure. Against eight measured equilibria, ωB97M-V's net reactions are 28 kJ/mol (109%) too favourable for the four in which HF replaces a borate's OH, and 6 (47%) off on average for the rest. Against the NBS tables (Wagman et al., J. Phys. Chem. Ref. Data 11, Suppl. 2, 1982), ωB97M-V in SMD hydrates a lone HF 14 kJ/mol (43%) too weakly, and a water 4 kJ/mol (16%) too strongly, which by itself makes the side with HF too high.", "smiles": "F + N[Si](O)(O)O >> N + O[Si](O)(O)F", "free_energy_at_25_C_kJ_per_mol": {"ωB97M-V": -78.5, "PBE0-D3(BJ)": -75.1, "r²SCAN-D4": -83.5, "LC-ωPBE-D3(BJ)": -74.2, "CCSD(T)": -80.0, "ωB97M-V in C-PCM": -81.8}, "energy_without_thermal_terms_by_ωB97M-V_kJ_per_mol": -76.3}, "starts_in_the_search": 9685, "series": ["Si–NH₂, with NH₂ or OH on the centre, in which what changes is the number of OH groups on the centre", "Si(OH)₃ bound to N, in which what changes is the group that leaves", "M(OH)₃–NH₂, in which what changes is the element M", "Si(OH)₃–NH₂ with each etchant"], "structures_ang": {"the separate cluster": ["N -0.417 1.092 0.897", "Si 0.075 -0.104 -0.197", "O 1.586 -0.743 -0.027", "O -1.065 -1.280 -0.042", "O 0.206 0.508 -1.717", "H -0.840 0.843 1.788", "H 0.068 1.985 0.951", "H 1.810 -1.150 0.822", "H -0.874 -2.156 -0.409", "H -0.549 1.004 -2.066"], "the reactants' complex": ["O -1.775 1.669 0.542", "Si -1.037 0.231 0.506", "O 0.453 0.212 1.140", "O -1.999 -0.900 1.115", "N -0.794 -0.174 -1.262", "F 1.919 2.071 0.343", "F -1.138 -3.229 1.072", "O 1.212 -2.401 2.057", "O -0.239 -2.960 -1.355", "O -0.082 3.720 0.509", "O 1.356 1.478 -2.139", "H -1.203 2.493 0.547", "H 1.110 0.944 0.857", "H -1.685 -1.878 1.122", "H -0.538 -1.185 -1.386", "H -0.021 0.398 -1.683", "H -1.637 -0.009 -1.825", "H 1.110 -1.464 1.799", "H 0.369 -2.807 1.741", "H 0.712 -3.143 -1.337", "H -0.559 -3.155 -0.430", "H 0.759 3.184 0.476", "H -0.052 4.197 1.352", "H 2.084 0.972 -2.529", "H 1.672 1.734 -1.230"], "saddle 1": ["O 0.780 -0.721 1.376", "Si 0.148 0.756 1.247", "O 0.612 1.719 0.025", "O -1.251 1.042 2.028", "N 1.191 1.620 2.549", "F -1.308 -0.213 -0.416", "F 1.812 -2.049 -0.465", "O -3.523 0.063 0.827", "O -0.707 -2.740 -1.045", "O -0.069 0.869 -2.442", "O 2.129 -0.775 -2.687", "H 1.191 -1.234 0.596", "H 0.388 1.486 -0.915", "H -2.111 0.726 1.661", "H 0.936 2.608 2.671", "H 2.191 1.601 2.314", "H 1.099 1.178 3.471", "H -2.790 -0.105 0.173", "H -4.065 0.762 0.433", "H 0.259 -2.638 -0.877", "H -1.040 -1.840 -0.816", "H -0.670 0.344 -1.859", "H 0.695 0.267 -2.620", "H 2.035 -1.294 -1.835", "H 2.068 -1.434 -3.394"], "intermediate 1": ["O 0.688 -0.999 1.372", "Si 0.318 0.603 1.574", "O 0.876 1.717 0.482", "O -0.364 1.136 3.009", "N 2.041 0.786 2.502", "F -1.241 0.459 0.831", "F -0.999 -1.820 -2.456", "O -2.422 0.232 -1.660", "O -0.882 -2.719 -0.045", "O -0.152 1.855 -2.073", "O 1.205 -0.494 -2.696", "H 0.049 -1.561 0.868", "H 0.393 1.806 -0.375", "H -1.330 1.196 2.983", "H 2.216 1.748 2.809", "H 2.824 0.521 1.897", "H 2.095 0.194 3.335", "H -2.141 0.278 -0.726", "H -1.934 -0.562 -2.009", "H -0.948 -2.395 -0.992", "H -1.796 -2.749 0.274", "H -1.041 1.437 -2.017", "H 0.419 1.100 -2.358", "H 0.376 -1.050 -2.601", "H 1.747 -0.720 -1.926"], "saddle 2": ["O 0.374 0.135 -2.659", "Si -0.205 -1.054 -1.684", "O 0.703 -2.383 -1.344", "O -1.426 -0.677 -0.650", "N 1.208 -0.015 -0.056", "F -1.002 -1.136 1.827", "F -1.109 -1.767 -2.886", "O -0.695 1.361 2.471", "O 0.572 2.721 -1.723", "O 0.766 -2.976 1.348", "O -1.533 2.107 -0.077", "H 0.603 1.011 -2.273", "H 0.885 -2.569 -0.391", "H -1.269 -0.842 0.332", "H 2.175 0.001 -0.388", "H 1.204 -0.508 0.838", "H 0.941 0.950 0.141", "H -0.817 0.386 2.290", "H -1.318 1.569 3.182", "H 1.333 3.001 -1.192", "H -0.169 2.608 -1.074", "H 0.093 -2.294 1.633", "H 1.557 -2.792 1.876", "H -1.627 1.183 -0.396", "H -1.244 1.980 0.857"], "the products' complex": ["O 2.383 -1.657 2.032", "Si 1.119 -1.849 0.988", "O 1.345 -1.312 -0.478", "O -0.132 -1.193 1.822", "N 1.416 1.404 -0.581", "F -2.140 1.928 0.386", "F 0.833 -3.461 0.947", "O -0.023 1.728 1.902", "O -2.304 -0.669 0.356", "O -0.808 -1.061 -1.985", "O -1.066 1.749 -2.003", "H 3.270 -1.832 1.687", "H 0.667 1.681 -1.246", "H -0.977 -1.037 1.306", "H 1.495 0.343 -0.589", "H 1.103 1.687 0.370", "H 2.305 1.850 -0.821", "H -0.852 1.847 1.357", "H 0.009 0.765 2.063", "H -1.936 -0.884 -0.530", "H -2.303 0.330 0.381", "H 0.039 -1.221 -1.464", "H -0.872 -1.774 -2.636", "H -1.055 0.779 -2.144", "H -1.513 1.860 -1.119"]}, "run_times": ["search by a learned potential (OrbMol-v2) plus a model of solvation (25 atoms): 763 s on 32 vCPUs (AMD EPYC).", "convergence of saddles, with the descents to their ends, by B3LYP-D4 in C-PCM water, in PySCF, 2 runs (25 atoms): 377 to 558 s each on 8 vCPUs (AMD EPYC).", "relaxation of the lowest candidates by B3LYP-D4 in C-PCM water, in PySCF, 3 runs (25 atoms): 302 to 370 s each on 8 vCPUs (AMD EPYC).", "vibrations by B3LYP-D4 in C-PCM water, in PySCF, 5 runs (25 atoms): 494 to 751 s each on 16 vCPUs (AMD EPYC).", "search by a learned potential (OrbMol-v2) plus a model of solvation, 4 runs (2 to 10 atoms): 11 to 237 s each on 4 vCPUs (AMD EPYC).", "relaxation of the lowest candidates by B3LYP-D4 in C-PCM water, in PySCF, 5 runs (2 to 15 atoms): 12 to 178 s each on 4 vCPUs (AMD EPYC, Intel Xeon).", "vibrations by B3LYP-D4 in C-PCM water, in PySCF, 5 runs (2 to 15 atoms): 7 to 337 s each on 4 vCPUs (AMD EPYC).", "search by a learned potential (OrbMol-v2) plus a model of solvation (15 atoms): 422 s on 16 vCPUs (AMD EPYC).", "def2-TZVPD single points in PySCF, in four functionals in SMD water, and in ωB97M-V also in C-PCM and a vacuum, 10 runs (2 to 25 atoms): 11 to 802 s each on 4 vCPUs (AMD EPYC, Intel Xeon)."]}